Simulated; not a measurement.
{"formula": "KSrVO4", "space_group": "P2_12_12_1", "property": "electric field gradients and quadrupole couplings", "method": {"name": "r²SCAN", "program": "dft", "known_error": "In our tests on 74 crystals, 83 quadrupole couplings of various elements lay typically 10% from the measured ones, and within 25% four times in five, though small ones can be far off."}, "notes": ["The gradients are for atoms at rest. Vzz is the tensor's principal value of largest size. A coupling is the size of eQVzz/h, for the isotope's tabulated quadrupole moment Q (Stone, IAEA, INDC(NDS)-0833, 2021). A site's number counts its element's sites in the structure's order.", "The remaining notes are on the crystal's structure and ground state.", "In a chromate or an alkali metal's vanadate, the gap in r²SCAN can be too wide, as four were by 15 to 23% in our tests."], "caution": "Some of these results are doubtful; see the notes after them.", "structure": {"cell": {"a": 5.829, "b": 7.445, "c": 9.942}, "sites": [["K", "4a", 0.0165, 0.0926, 0.4224], ["Sr", "4a", 0.0208, 0.2505, 0.8013], ["V", "4a", 0.0157, 0.5253, 0.4161], ["O", "4a", 0.0066, 0.4299, 0.5732], ["O", "4a", 0.0684, 0.7477, 0.4367], ["O", "4a", 0.2362, 0.9843, 0.1687], ["O", "4a", 0.2439, 0.443, 0.3276]], "relaxed_in": "r²SCAN", "starting_structure": "a measured one from the Crystallography Open Database"}, "values": {"sites": {"K": {"Vzz_1e21_V_per_m2": -1.25, "asymmetry": 0.85, "isotope": "39K", "quadrupole_coupling_size_MHz": 1.83, "highest_NQR_line_MHz": 1.02}, "Sr": {"Vzz_1e21_V_per_m2": 4.98, "asymmetry": 0.83, "isotope": "87Sr", "quadrupole_coupling_size_MHz": 36.7, "highest_NQR_line_MHz": 5.76}, "V": {"Vzz_1e21_V_per_m2": -1.9, "asymmetry": 0.93, "Vzz_axis": "at 55° to its shortest bond (to O)", "isotope": "51V", "quadrupole_coupling_size_MHz": 2.39, "highest_NQR_line_MHz": 0.465}, "O1": {"Vzz_1e21_V_per_m2": 1.31, "asymmetry": 0.67, "isotope": "17O", "quadrupole_coupling_size_MHz": 0.81, "highest_NQR_line_MHz": 0.226}, "O2": {"Vzz_1e21_V_per_m2": -0.99, "asymmetry": 0.98, "isotope": "17O", "quadrupole_coupling_size_MHz": 0.615, "highest_NQR_line_MHz": 0.163}, "O3": {"Vzz_1e21_V_per_m2": 1.29, "asymmetry": 0.64, "isotope": "17O", "quadrupole_coupling_size_MHz": 0.797, "highest_NQR_line_MHz": 0.224}, "O4": {"Vzz_1e21_V_per_m2": 1.0, "asymmetry": 0.76, "isotope": "17O", "quadrupole_coupling_size_MHz": 0.616, "highest_NQR_line_MHz": 0.17}}}, "ground_state": {"method": "r²SCAN", "program": "dft", "energy_above_hull_meV_per_atom": 0, "magnetic_order": "none"}, "notes_on_the_results": {"notes": ["By Löwdin's projections, V's d orbitals hold 3.34 electrons, and dxy + dx²−y² − (dxz + dyz)/2 − dz² is −0.02, with z along the axis of Vzz. These counts move charge from anions to cations, so they compare only between sites with like neighbours, and to about 0.03 electron. A positive imbalance makes Vzz more positive, but uneven p orbitals, which aren't counted, often outweigh it.", "Where the asymmetry is near 1, Vzz's sign and axis say little."]}, "run_times": {"this_property": ["r²SCAN single point with electric field gradients (28 atoms, 90 k-points): 16 s on 16 vCPUs (AMD EPYC).", "r²SCAN single point (28 atoms, 90 k-points): 25 s on 16 vCPUs (AMD EPYC).", "Together these used 11 vCPU-minutes."]}}